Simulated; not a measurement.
{"formula": "Cs3TlTe4", "space_group": "Immm", "property": "Bader charges", "method": {"name": "r²SCAN+rVV10, with Bader's analysis of the density", "program": "our DFT code", "known_error": "In our tests on over 100 crystals, our DFT code's and VASP's mean charges of an element differed by 0.01 e in the median, and by about 0.3 e at most, in perchlorates, where our DFT code's match a calculation with all the electrons."}, "notes": ["A Bader charge is not an oxidation state: in a salt it's usually smaller, and in an alloy it also counts how the atoms share the space.", "Our own script averages the atoms' charges, and gives any maximum of the density on a bond between two like atoms of a non-metal or metalloid to those atoms.", "The values leave out spin–orbit coupling."], "caution": "The crystal's structure or ground state is in some doubt; see the notes after the results.", "values": {"mean_charges_e": {"Cs": 0.77, "Tl": 0.36, "Te": -0.67}, "mean_basin_volumes_Å3": {"Cs": 42.5, "Tl": 38.3, "Te": 52.9}}, "structure": {"cell": {"a": 5.594, "b": 6.98, "c": 20.513}, "sites": [["Cs", "2a", 0, 0, 0], ["Cs", "4j", 0.5, 0, 0.2983], ["Tl", "2c", 0.5, 0.5, 0], ["Te", "8l", 0, 0.3004, 0.3786]], "relaxed_in": "r²SCAN+rVV10", "starting_structure": "a calculated one from the Alexandria database"}, "ground_state": {"method": "r²SCAN+rVV10", "program": "our DFT code", "energy_above_hull_meV_per_atom": 91, "magnetic_order": "none"}, "notes_on_the_results": {"notes": ["The basins leave out 6% of the cell, where the density is under 0.001 electrons per bohr³.", "The remaining notes are on the crystal's structure and ground state.", "In r²SCAN+rVV10, a gap as narrow as this crystal's is often half the real one, or less."]}, "run_times": {"this_property": ["Our DFT code, r²SCAN+rVV10 single point with Bader charges (8 atoms, 144 k-points): 29 s on 4 vCPUs (Intel Xeon)."]}}